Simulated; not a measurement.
{"formula": "MoCrNi2", "space_group": "P4/mmm", "property": "relaxed structure and formation energy", "method": {"name": "r²SCAN", "program": "dft", "known_error": "On magnetic metals in our tests, it missed measured formation enthalpies by 0.08 eV per atom and volumes by 2% on average. Its competing phases and elements may have used any of our builds. Put on one zero, their energies agreed within 0.13 meV per atom in nine of ten, but about one magnetic run in fifty ended in another state."}, "notes": ["A learned potential took the relaxation's first steps, and DFT finished it. No distortion of lower symmetry was looked for, except any that an order of spins or orbitals brings, so the crystal may be unstable against one.", "The hull is built from a list of measured and predicted phases of these elements, in the same method. Most of those were relaxed by a learned potential and then loosely by DFT, which in a few left the potential's cell as it was.", "In our tests the cohesive energies of 22 transition metals missed by 0.4 eV per atom on average, and a compound carries its elements' errors in proportion.", "The states at the Fermi level are averaged over about 0.1 eV.", "The formation energy is relative to bcc Mo, antiferromagnetic bcc Cr and ferromagnetic fcc Ni.", "Our list of phases has no other structure of this formula, so none was compared.", "r²SCAN puts the magnetic metals Cr, Fe and Co too low in energy beside many of their compounds, so one that has been made can seem unstable, most of all where that element is among its competing phases. In our tests, the formation energies of CoSb, Co₂P, Zr₂Co, HfCo₂, FeGe, FeSi and Cr₃Si lay about 0.1 to 0.2 eV per atom above measured ones, but those of Pt's alloys with Cr or Fe (CrPt₃, FePt, FePt₃ and Fe₃Pt) lay about as far below.", "r²SCAN can give a metal moments that are too large, or that the real one lacks, and can choose the wrong order."], "values": {"formation_energy_eV_per_atom": 0.067, "energy_above_hull_meV_per_atom": 104, "cohesive_energy_eV_per_atom": 4.54, "band_gap_eV": 0.0, "states_at_fermi_level_per_eV_per_atom": 0.54, "unenhanced_sommerfeld_coefficient_mJ_per_K2_per_mol_of_atoms": 1.27, "density_g_per_cm3": 9.07, "volume_Å3_per_atom": 12.15, "magnetic_order": "ferrimagnetic", "kind_of_order_is_decided_in_this_method": true, "net_moment_μB_per_formula_unit": 1.61, "dimensions_of_bonding": 3, "is_polar": false, "nearest_neighbours_Å": {"Mo–Cr": 2.54, "Ni–Ni": 2.54}, "neighbours": {"Mo": "4 Cr at 2.54 Å and 8 Ni at 2.60 Å [cuboctahedron]", "Cr": "4 Mo at 2.54 Å and 8 Ni at 2.60 Å [cuboctahedron]", "Ni": "4 Ni at 2.54 Å, 4 Mo at 2.60 Å and 4 Cr at 2.60 Å [cuboctahedron]"}, "shortest_distances_of_other_pairs_Å": {"Mo–Mo": 3.59, "Cr–Cr": 3.59}, "lowest_mixture_of_other_formulas": [{"formula": "MoNi3", "space_group": "Pmmn", "share_of_atoms": 0.667, "formation_energy_eV_per_atom": -0.054, "structure_is_from": "the Materials Project"}, {"formula": "Cr", "share_of_atoms": 0.25}, {"formula": "Mo", "share_of_atoms": 0.083}], "energy_above_that_mixture_meV_per_atom": 104}, "structure": {"cell": {"a": 3.589, "c": 3.772}, "sites": [["Mo", "1a", 0, 0, 0], ["Cr", "1c", 0.5, 0.5, 0], ["Ni", "2e", 0, 0.5, 0.5]], "relaxed_in": "r²SCAN", "before_relaxation": {"source": "a calculated one from the Alexandria database", "space_group": "P4/mmm", "cell": {"a": 3.599, "c": 3.802}, "sites": [["Mo", "1a", 0, 0, 0], ["Cr", "1c", 0.5, 0.5, 0], ["Ni", "2e", 0, 0.5, 0.5]]}}, "run_times": {"relaxation_and_ground_state": ["The learned potential PET-OMat, first guess at the structure, which DFT may not use (4 atoms): 9 s on 4 vCPUs (AMD EPYC).", "r²SCAN single point, 4 runs (4 atoms, spin-polarised): from 13 s (192 k-points) to 28 s (864 k-points, light settings) on 4 vCPUs (Intel Xeon), summing to 78 s.", "r²SCAN relaxation (4 atoms, 768 k-points, spin-polarised, 6 steps): 21 s on 4 vCPUs (Intel Xeon).", "r²SCAN relaxation, 2 runs (spin-polarised, 5 steps): 10 s (8 atoms, 432 k-points) and 16 s (4 atoms, 4,056 k-points) on 16 vCPUs (Intel Xeon).", "r²SCAN single point, 14 runs: from 7 s (4 atoms, 896 k-points, light settings) to 46 s (8 atoms, 10×10×10 k-mesh, spin-polarised) on 4 vCPUs (Intel Xeon), summing to 4.2 min.", "r²SCAN single point with band energies (4 atoms, 4,056 k-points, bands at 370 k-points, spin-polarised): 15 s on 16 vCPUs (Intel Xeon).", "Together these used 35 vCPU-minutes."]}}